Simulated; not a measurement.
{"material": "amorphous Co₄₉Fe₄₀Hf₁₁", "nominal_atomic_percent": {"Co": 49.0, "Fe": 40.0, "Hf": 11.0}, "how_its_cells_were_made": "The learned potential PET-OMat-S 1.0 cooled 4 melts of about 100 atoms (starting temperature 1700 to 2100 K) at 13 to 49 K/ps, with its pressure corrected to DFT's, to 45% of their starting temperature, and then to 300 K in a few ps. VASP, in r²SCAN at one k-point, with collinear spin from a ferromagnetic start, then relaxed each glass's atoms and volume at 0 K. So fast a quench leaves more disorder than a real glass has, and the composition may really crystallise or unmix.", "cell": "Number 3 of 4. One cell's values scatter about the glass's.", "atoms_in_the_cell": {"Co": 48, "Fe": 39, "Hf": 11}, "structure": {"method": "A learned potential's quench, relaxed in r²SCAN by VASP.", "cubic_cell_side_angstrom": 10.698, "positions_angstrom": {"Co": [[1.34, 3.56, 2.77], [1.41, 1.49, 1.48], [7.73, 9.42, 7.66], [3.93, 1.76, 5.88], [8.17, 3.63, 0.93], [2.68, 10.39, 2.32], [8.64, 1.06, 3.96], [8.3, 2.46, 7.78], [7.08, 5.38, 10.34], [6.84, 7.96, 2.92], [9.97, 9.88, 4.39], [6.34, 9.49, 1.2], [1.04, 5.38, 1.05], [5.41, 8.36, 4.87], [0.8, 0.08, 8.28], [0.37, 6.47, 7.36], [7.37, 7.54, 9.1], [7.96, 2.93, 5.54], [5.07, 6.24, 3.44], [4.82, 6.1, 6.05], [0.19, 10.07, 1.96], [0.66, 1.0, 3.66], [1.3, 6.09, 3.29], [8.86, 4.06, 9.4], [4.13, 10.47, 4.36], [1.78, 1.59, 9.89], [4.03, 8.42, 7.06], [10.15, 3.18, 4.34], [0.51, 7.77, 5.43], [6.31, 7.79, 6.92], [6.65, 0.72, 8.39], [3.55, 1.17, 0.55], [5.98, 2.29, 6.81], [5.79, 0.67, 10.44], [3.18, 1.82, 3.35], [1.37, 9.03, 3.64], [1.18, 3.95, 6.96], [8.36, 1.74, 10.24], [3.34, 5.51, 2.15], [9.15, 0.4, 8.39], [10.6, 2.5, 8.78], [3.33, 8.06, 9.51], [6.5, 10.27, 3.66], [1.62, 8.58, 7.72], [9.87, 4.62, 2.57], [2.37, 3.75, 9.17], [9.26, 6.39, 9.06], [0.31, 5.32, 5.17]], "Fe": [[6.99, 6.6, 4.84], [4.8, 4.56, 9.91], [7.74, 0.56, 6.11], [10.11, 8.43, 0.54], [5.5, 10.29, 6.33], [6.07, 4.33, 4.75], [2.99, 3.45, 0.86], [5.03, 0.66, 2.2], [0.06, 3.28, 0.35], [4.77, 3.62, 2.76], [0.98, 7.26, 9.68], [7.83, 9.05, 5.06], [7.97, 9.97, 10.23], [6.6, 3.06, 9.26], [8.58, 9.74, 2.28], [5.87, 2.87, 0.8], [1.7, 2.51, 5.1], [4.52, 8.77, 2.72], [2.87, 5.85, 10.37], [7.29, 5.52, 2.38], [4.31, 3.83, 7.31], [7.41, 1.07, 1.68], [7.87, 7.62, 0.76], [9.96, 8.78, 8.9], [8.62, 4.98, 4.7], [10.06, 9.56, 6.66], [9.61, 4.42, 7.09], [5.12, 6.63, 8.66], [10.28, 0.44, 10.61], [2.21, 1.95, 7.51], [0.44, 4.96, 9.23], [4.1, 9.58, 0.44], [9.76, 2.0, 2.1], [7.69, 3.16, 3.16], [5.86, 1.78, 4.37], [1.59, 9.73, 10.28], [4.25, 2.33, 9.27], [5.67, 9.11, 9.14], [9.47, 5.75, 0.57]], "Hf": [[10.27, 1.57, 6.29], [3.21, 4.45, 4.72], [5.22, 6.96, 0.72], [2.98, 7.5, 4.79], [8.9, 7.15, 6.55], [9.6, 7.31, 3.19], [6.93, 5.0, 7.42], [2.08, 7.83, 1.49], [2.75, 6.04, 7.66], [3.66, 10.63, 8.49], [1.98, 10.39, 5.75]]}}, "density": {"method": "The volume that VASP's r²SCAN gave after the learned potential's quench.", "known_error": "Against 31 measured amorphous metals it was 3% high on average, and its root-mean-square error in a change was 9%.", "g_per_cm3": 9.45}}